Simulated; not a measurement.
{"title": "On GaF₃(01-12) at its sixfold site, one Ga atom takes 2 OCH₃ in exchange for the surface's halide", "sort": "ligand exchange", "process": "A model of a step in thermal atomic layer etching. Materials and reagents are varied systematically, so this pair needn't be a known or workable etch.", "surface": "GaF₃(01-12) at its sixfold site. The reacting atom is one of the top Ga atoms, chosen for its bonds to F. It starts with 6 F as neighbours, of which 1 F is terminal.", "notation": "Each energy is that of its equation's right side less the left, so it's negative where energy is released. What isn't in square brackets is a gas.", "series": [{"series": "On fluorides and fluorinated surfaces, a metal atom takes 2 OCH₃ in exchange for the surface's halide", "what_changes": "the surface", "here": "GaF₃(01-12) at its sixfold site"}, {"series": "On surfaces of GaF₃, a metal atom takes 2 OCH₃ in exchange for the surface's halide", "what_changes": "the face or the site", "here": "GaF₃(01-12) at its sixfold site"}, {"series": "On GaF₃(01-12) at its sixfold site, one Ga atom takes 2 of an anionic ligand in exchange for the surface's halide", "what_changes": "the ligand", "here": "OCH₃"}, {"series": "On GaF₃(01-12) at its sixfold site, one Ga atom takes one OCH₃ after another", "what_changes": "their number", "here": 2}], "method": {"slab": "The slab was cut from the crystal, at r²SCAN+rVV10's lattice, as a stoichiometric and nonpolar one whose ending the learned potential PET-MAD chose. Both its sides were relaxed in r²SCAN+rVV10 before its lowest atoms were held. For this record DFT relaxed all but the 56 held atoms of the slab's 192 (Ga₄₈F₁₄₄), in a periodic cell of 14.21 by 14.21 Å at 86° (2.01 nm²) that is 30 Å high.", "dft": "Plane-wave PAW DFT in our DFT code, with a cutoff of 570 eV (around which the plane waves fade out), the Γ point alone, Gaussian smearing of 0.02 eV and a dipole correction. Each gas is one molecule in a box, at the same cutoff. Structures were converged on r²SCAN+rVV10's own forces, to 0.03 eV/Å unless a doubt says otherwise, by our optimiser, in which a learned potential only chooses the next point. Each energy is then a single point with a search for lower electronic states, magnetic ones included. The values in HSE06-D3(BJ), rev-vdW-DF2, RPBE and ωB97M-V are such single points on r²SCAN+rVV10's structures, and not those methods' own minima or saddles. RPBE has no dispersion term, so can put a state that dispersion binds, as it does a large adsorbed molecule, far too high.", "search": "Each changed surface was searched with the potential PET-MAD-S 1.6, learned from r²SCAN without spin, with D3(BJ) added, in 144 to 816 relaxations from random starts, short hot dynamics, ligands placed anew and hops of anions. Only forms in which every ligand is whole and bonded to the reacting atom, and no other metal atom has moved by over 1.6 Å, were counted. Those counts include a deeper search, from new starts and with more moves of anions, for the surface with 2 OCH₃ on its Ga atom and 2 F fewer and the surface without its Ga atom and 3 F. The vacancy was also searched without the limit on moves. Molecules' shapes and spins were searched with the learned potential OrbMol-v2. DFT relaxed the lowest one or few of each, and its own lowest is given. A lower form may exist.", "crystal": "The bulk crystal is GaF₃ in the space group R-3c, relaxed in r²SCAN+rVV10, with a 5×5×5 mesh of k-points."}, "known_errors": ["This sort missed our check against the temperatures at which chlorosilanes and TiCl₄ begin to etch fluoride powders, which tests only an order. Over 17 cases, the energy of an atom's whole removal from one flat face in r²SCAN+rVV10 put 28 of 38 like pairs (74%) in the measured order, where the mark was 75% and chance gives 50%. Those cases rest on seven slabs, and no other ligand or sort of surface was tested.", "A search with twice the effort and another seed led DFT to a form of one of the changed surfaces over 0.1 eV lower in 11 of 46 repeated cases (by up to 1.33 eV). Those repeats were made without any deeper search. On halides, slabs with 1.5 to 2.1 times the atoms changed 12 cases' energies by 0.076 eV on average (2.1% of their mean size), and by at most 0.22. VASP, on the same structures and where it found the same total moments, changed 26 cases' energies by 0.035 eV on average (1.3% of their mean size), and by at most 0.18. A finer k-mesh changed 24 cases' energies by 0.007 eV on average (0.2% of their mean size), and by at most 0.08.", "With two or more ligands on the atom, one search alone can miss a far lower form. ", "Molecules and crystals passed our check of the changes between like cases, against measured or tabulated enthalpies, which include the vibrations that these energies lack. r²SCAN+rVV10's mean errors, with their shares of the enthalpies' mean size, were 0.17 eV (5%) for 19 sublimations of halides, 0.10 eV (9%) for 13 gaseous dimers and adducts, 0.31 eV (33%) for 9 gas reactions that each exchange two to four F for Cl (half of it from InF₃ alone) and 0.33 eV (35%) for 4 reactions that form gaseous acetylacetonates. In the first two groups its values mostly lie above the enthalpies. On r²SCAN+rVV10's structures the four shares were 4, 8, 50 and 52% in HSE06-D3(BJ); 11, 10, 39 and 46% in rev-vdW-DF2; 43, 42, 41 and 53% in RPBE; 4, 5, 35 and 24% in ωB97M-V.", "Energies are electronic ones, extrapolated to no smearing, with no zero-point, thermal or entropy terms and no spin–orbit coupling. They hold for this slab and coverage, and the slab's size wasn't varied for this case.", "These are differences between minima. No barrier was calculated, nor any decomposition of the ligands, and each gas is the one written molecule, though some would condense or form larger ones."], "values": [{"quantity": "energy to take up the last ligand from its acid", "definition": "[the surface with 1 OCH₃ on its Ga atom and 1 F fewer] + CH₃OH → [the surface with 2 OCH₃ on its Ga atom and 2 F fewer] + HF", "eV": {"r²SCAN+rVV10": -0.03, "HSE06-D3(BJ)": -0.03, "rev-vdW-DF2": -0.06, "RPBE": 0.37, "ωB97M-V": -0.09}, "agreement": "The 4 methods with dispersion agree on the sign, and span 0.06 eV."}, {"quantity": "energy for the atom to leave with its ligands", "definition": "[the surface with 2 OCH₃ on its Ga atom and 2 F fewer] → [the surface without its Ga atom and 3 F] + GaF(OCH₃)₂", "eV": {"r²SCAN+rVV10": 5.39, "HSE06-D3(BJ)": 4.83, "rev-vdW-DF2": 4.37, "RPBE": 2.19, "ωB97M-V": 5.22}, "agreement": "The 4 methods with dispersion agree on the sign, and span 1.02 eV, or 19% of r²SCAN+rVV10's value. RPBE, without dispersion, has the same sign as r²SCAN+rVV10."}, {"quantity": "energy for the atom to leave as its plain halide", "definition": "[the starting surface] → [the surface without its Ga atom and 3 F] + GaF₃", "eV": {"r²SCAN+rVV10": 4.67, "HSE06-D3(BJ)": 4.11, "rev-vdW-DF2": 3.62, "RPBE": 2.06, "ωB97M-V": 4.39}, "agreement": "The 4 methods with dispersion agree on the sign, and span 1.05 eV, or 22% of r²SCAN+rVV10's value. RPBE, without dispersion, has the same sign as r²SCAN+rVV10."}, {"quantity": "energy of the whole removal from this site", "definition": "[the starting surface] + 2 CH₃OH → [the surface without its Ga atom and 3 F] + GaF(OCH₃)₂ + 2 HF", "eV": {"r²SCAN+rVV10": 5.14, "HSE06-D3(BJ)": 4.56, "rev-vdW-DF2": 4.04, "RPBE": 2.63, "ωB97M-V": 4.86}, "agreement": "The 4 methods with dispersion agree on the sign, and span 1.10 eV, or 21% of r²SCAN+rVV10's value. RPBE, without dispersion, has the same sign as r²SCAN+rVV10."}, {"quantity": "energy of the vacancy's healing", "definition": "[the surface without its Ga atom and 3 F] → [the surface without its Ga atom and 3 F, with its other metal atoms free to change sites]", "eV": {"r²SCAN+rVV10": -0.97, "HSE06-D3(BJ)": -0.92, "rev-vdW-DF2": -0.96, "RPBE": -1.15, "ωB97M-V": -0.94}, "agreement": "The 4 methods with dispersion agree on the sign, and span 0.05 eV, or 5% of r²SCAN+rVV10's value. RPBE, without dispersion, has the same sign as r²SCAN+rVV10."}, {"quantity": "energy of the whole removal from the bulk crystal", "definition": "[one Ga atom's share of the bulk crystal] + 2 CH₃OH → GaF(OCH₃)₂ + 2 HF", "eV": {"r²SCAN+rVV10": 3.4, "HSE06-D3(BJ)": 2.99, "rev-vdW-DF2": 2.63, "RPBE": 1.71, "ωB97M-V": 3.22}, "agreement": "The 4 methods with dispersion agree on the sign, and span 0.77 eV, or 23% of r²SCAN+rVV10's value. RPBE, without dispersion, has the same sign as r²SCAN+rVV10."}, {"quantity": "dimerisation energy of the product", "definition": "2 GaF(OCH₃)₂ → (GaF(OCH₃)₂)₂", "eV": {"r²SCAN+rVV10": -2.35, "HSE06-D3(BJ)": -2.21, "rev-vdW-DF2": -1.98, "RPBE": -1.46, "ωB97M-V": -2.31}, "agreement": "The 4 methods with dispersion agree on the sign, and span 0.37 eV, or 16% of r²SCAN+rVV10's value. RPBE, without dispersion, has the same sign as r²SCAN+rVV10."}, {"quantity": "energy to take up the last ligand from another reagent", "definition": "[the surface with 1 OCH₃ on its Ga atom and 1 F fewer] + Si(CH₃)₃(OCH₃) → [the surface with 2 OCH₃ on its Ga atom and 2 F fewer] + SiF(CH₃)₃", "eV": {"r²SCAN+rVV10": -0.58, "HSE06-D3(BJ)": -0.54, "rev-vdW-DF2": -0.56, "RPBE": -0.25, "ωB97M-V": -0.6}, "agreement": "The 4 methods with dispersion agree on the sign, and span 0.06 eV, or 10% of r²SCAN+rVV10's value. RPBE, without dispersion, has the same sign as r²SCAN+rVV10."}, {"quantity": "energy of the whole removal from this site by that reagent", "definition": "[the starting surface] + 2 Si(CH₃)₃(OCH₃) → [the surface without its Ga atom and 3 F] + GaF(OCH₃)₂ + 2 SiF(CH₃)₃", "eV": {"r²SCAN+rVV10": 4.04, "HSE06-D3(BJ)": 3.55, "rev-vdW-DF2": 3.03, "RPBE": 1.4, "ωB97M-V": 3.82}, "agreement": "The 4 methods with dispersion agree on the sign, and span 1.01 eV, or 25% of r²SCAN+rVV10's value. RPBE, without dispersion, has the same sign as r²SCAN+rVV10."}], "notes": ["In the search for the surface with 1 OCH₃ on its Ga atom and 1 F fewer, the learned potential met a form 0.94 eV below its own lowest, in which a ligand broke up or bonded to another atom than a metal's, and which DFT didn't calculate. That form was passed over, so the state may be metastable.", "In the search for the surface with 2 OCH₃ on its Ga atom and 2 F fewer, the learned potential met a form 0.19 eV below its own lowest, in which a ligand broke up or bonded to another atom than a metal's, and which DFT didn't calculate. That form was passed over, so the state may be metastable.", "The energies of leaving and removal are to the vacancy at the atom's own site. Adding the energy of healing gives them once its neighbours have moved."], "states": {"about": "All of these are r²SCAN+rVV10's, unless a key names another method. An atom's number is its place in the cell, and a bonded neighbour is any atom within about 1.3 times the sum of the covalent radii. A slab's gap and edges are those of the whole thin slab at its k-points, surface states and underside included, so they aren't the material's own. Where a molecule has no bound empty level, its LUMO is a state of its box. The dipole is the whole cell's, and is positive where its positive end is on top. Numbers differ from state to state. Positions are those of the reacting atom, its ligands and their bonded neighbours, or of the atoms around a vacancy, with the vacuum along +z.", "each": [{"state": "the starting surface", "formula": "Ga₄₈F₁₄₄", "bonded_neighbours_Å": {"Ga46": "F182 1.74, F141 1.92, F149 1.94, F171 1.94, F168 1.96, F128 1.96"}, "bonds_that_tie_it_to_the_surface_Å": {"Ga46": [1.92, 1.94, 1.94, 1.96, 1.96]}, "bader_charges_e": {"Ga46": 2.22}, "gap_eV": {"r²SCAN+rVV10": 4.49, "HSE06-D3(BJ)": 6.03}, "band_edges_from_the_vacuum_eV": {"r²SCAN+rVV10": {"highest_filled": -10.25, "lowest_empty": -5.76}, "HSE06-D3(BJ)": {"highest_filled": -11.43, "lowest_empty": -5.4}}, "dipole_e_Å": 0.0, "positions_Å": "Ga46 4.77 7.76 15.10; F128 5.06 7.21 13.24; F141 6.63 7.32 15.37; F149 4.32 5.91 15.44; F168 5.35 9.52 14.47; F171 2.97 8.10 14.45; F182 4.41 8.32 16.70"}, {"state": "the surface with 1 OCH₃ on its Ga atom and 1 F fewer", "formula": "Ga₄₈CH₃OF₁₄₃", "other_starts_relaxed_by_dft_lie_higher_by_eV": [0.05, 0.23, 0.52], "bonded_neighbours_Å": {"Ga46": "F181 1.75, F141 1.94, F170 1.95, F128 1.97, F167 2.00, O192 1.94"}, "bonds_that_tie_it_to_the_surface_Å": {"Ga46": [1.94, 1.95, 1.97, 2.0]}, "ligands'_bonds_to_metal_atoms_Å": ["OCH₃: O192–Ga34 1.86, O192–Ga46 1.94"], "rise_from_its_starting_place_Å": 0.05, "bader_charges_e": {"Ga46": 2.19, "O192": -1.2, "sum over the ligands": -0.58}, "gap_eV": {"r²SCAN+rVV10": 3.84, "HSE06-D3(BJ)": 5.14}, "dipole_e_Å": 0.36}, {"state": "the surface with 2 OCH₃ on its Ga atom and 2 F fewer", "formula": "Ga₄₈C₂H₆O₂F₁₄₂", "other_starts_relaxed_by_dft_lie_higher_by_eV": [0.0, 0.2, 0.41], "bonded_neighbours_Å": {"Ga46": "F180 1.77, F128 1.98, F169 2.00, F166 2.02, O196 1.95, O191 1.97"}, "bonds_that_tie_it_to_the_surface_Å": {"Ga46": [1.98, 2.0, 2.02]}, "ligands'_bonds_to_metal_atoms_Å": ["OCH₃: O191–Ga34 1.85, O191–Ga46 1.97", "OCH₃: O196–Ga31 1.85, O196–Ga46 1.95"], "rise_from_its_starting_place_Å": 0.11, "bader_charges_e": {"Ga46": 2.16, "O191": -1.2, "O196": -1.19, "sum over the ligands": -1.18}, "gap_eV": {"r²SCAN+rVV10": 3.7, "HSE06-D3(BJ)": 5.0}, "band_edges_from_the_vacuum_eV": {"r²SCAN+rVV10": {"highest_filled": -8.88, "lowest_empty": -5.18}, "HSE06-D3(BJ)": {"highest_filled": -9.81, "lowest_empty": -4.8}}, "dipole_e_Å": 0.65, "positions_Å": "Ga31 8.23 7.79 14.69; Ga34 4.48 4.28 14.70; Ga46 4.83 7.67 15.20; F128 5.07 7.17 13.30; F166 5.34 9.50 14.51; F169 2.99 8.04 14.52; F180 4.36 8.45 16.73; O191 4.35 5.83 15.70; C192 4.03 5.58 17.12; H193 3.97 6.54 17.62; H194 4.82 4.97 17.55; H195 3.07 5.07 17.18; O196 6.71 7.39 15.65; C197 7.00 7.51 17.09; H198 8.03 7.20 17.26; H199 6.83 8.53 17.41; H200 6.35 6.82 17.63"}, {"state": "CH₃OH", "formula": "CH₄O", "bonded_neighbours_Å": {"H1": "O2 0.96"}, "bader_charges_e": {"H1": 0.56, "O2": -1.11}}, {"state": "HF", "formula": "HF", "bonded_neighbours_Å": {"H1": "F2 0.92"}, "bader_charges_e": {"H1": 0.72, "F2": -0.72}}, {"state": "the surface without its Ga atom and 3 F", "formula": "Ga₄₇F₁₄₁", "other_starts_relaxed_by_dft_lie_higher_by_eV": [0.04, 0.28, 0.29, 0.38], "bonded_neighbours_Å": {"F178": "Ga34 1.86, Ga44 2.02", "F165": "Ga42 1.74", "F140": "Ga31 1.74", "F127": "Ga25 1.88, Ga34 1.93", "Ga34": "F147 1.80, F148 1.85, F178 1.86, F127 1.93, F170 1.94", "Ga44": "F168 1.84, F95 1.85, F171 1.87, F169 1.95, F178 2.02, F179 2.05", "Ga35": "F177 1.73, F162 1.84, F142 1.87, F149 1.89, F143 1.94"}, "gap_eV": {"r²SCAN+rVV10": 4.25, "HSE06-D3(BJ)": 5.78}, "dipole_e_Å": 0.52, "positions_Å": "Ga34 4.30 5.63 14.39; Ga35 4.36 0.48 15.04; Ga44 1.24 7.34 14.86; F127 5.02 6.93 13.16; F140 6.70 7.30 15.70; F165 5.46 9.54 14.65; F178 3.23 7.01 15.01"}, {"state": "GaF(OCH₃)₂", "formula": "GaC₂H₆O₂F", "other_starts_relaxed_by_dft_lie_higher_by_eV": [0.09], "bonded_neighbours_Å": {"Ga1": "O3 1.75, O8 1.75, F2 1.75"}, "bader_charges_e": {"Ga1": 1.91, "F2": -0.73, "O3": -1.16, "O8": -1.16}, "homo_lumo_gap_eV": {"r²SCAN+rVV10": 4.98, "HSE06-D3(BJ)": 6.08}, "positions_Å": "Ga1 8.16 9.42 8.16; F2 9.04 9.08 6.68; O3 7.46 8.08 9.03; C4 7.60 6.74 8.55; H5 6.61 6.33 8.33; H6 8.21 6.68 7.64; H7 8.07 6.14 9.32; O8 8.03 11.08 8.68; C9 8.64 12.13 7.92; H10 9.39 12.62 8.54; H11 9.12 11.77 7.01; H12 7.87 12.86 7.65"}, {"state": "GaF₃", "formula": "GaF₃", "bonded_neighbours_Å": {"Ga1": "F4 1.72, F2 1.72, F3 1.72"}, "bader_charges_e": {"Ga1": 2.07, "F4": -0.69}}, {"state": "the surface without its Ga atom and 3 F, with its other metal atoms free to change sites", "formula": "Ga₄₇F₁₄₁", "other_starts_relaxed_by_dft_lie_higher_by_eV": [0.09, 0.1, 0.11, 0.23], "bonded_neighbours_Å": {"F168": "Ga31 1.72", "Ga31": "F168 1.72, F139 1.84, F138 1.90, F165 1.91, F127 2.01", "F165": "Ga42 1.85, Ga31 1.91", "F127": "Ga25 1.86, Ga31 2.01", "Ga34": "F140 1.72, F149 1.84, F147 1.87, F146 1.92, F171 1.93", "Ga36": "F177 1.76, F146 1.85, F89 1.87, F101 1.88, F104 1.91", "Ga44": "F95 1.85, F170 1.86, F169 1.89, F172 1.95, F97 1.98, F96 1.99", "Ga15": "F174 1.71, F179 1.89, F137 1.90, F99 1.91, F95 1.92"}, "gap_eV": {"r²SCAN+rVV10": 4.44, "HSE06-D3(BJ)": 5.98}, "dipole_e_Å": 0.3}, {"state": "(GaF(OCH₃)₂)₂", "formula": "Ga₂C₄H₁₂O₄F₂", "bonded_neighbours_Å": {"Ga1": "F2 1.75, O8 1.77, O3 1.90, O15 1.91", "Ga13": "F14 1.75, O20 1.77, O3 1.90, O15 1.91"}, "bader_charges_e": {"Ga1": 1.99, "Ga13": 1.99, "F14": -0.74, "O20": -1.19}}, {"state": "Si(CH₃)₃(OCH₃)", "formula": "SiC₄H₁₂O", "bonded_neighbours_Å": {"Si1": "O14 1.65, C6 1.86, C10 1.87, C2 1.87"}, "bader_charges_e": {"Si1": 3.05, "C10": -0.73, "O14": -1.42}}, {"state": "SiF(CH₃)₃", "formula": "SiC₃H₉F", "bonded_neighbours_Å": {"Si1": "F2 1.61, C11 1.86, C3 1.86, C7 1.86"}, "bader_charges_e": {"Si1": 3.06, "F2": -0.88, "C11": -0.75}}]}, "run_times": ["r²SCAN+rVV10 relaxation in our DFT code, with the learned potential PET-MAD choosing the steps, 19 runs (188 to 200 atoms): 59 to 524 s each on 16 vCPUs (AMD EPYC, Intel Xeon).", "r²SCAN+rVV10 single point in our DFT code, with a search for lower electronic states, 19 runs (188 to 200 atoms): 106 to 693 s each on 16 vCPUs (AMD EPYC, Intel Xeon, Intel Xeon 6975P-C).", "search for low forms with the learned potential PET-MAD and D3(BJ), 8 runs (188 to 200 atoms): 1,902 to 7,523 s each on 16 vCPUs (AMD EPYC, Intel Xeon).", "rev-vdW-DF2 single point in our DFT code, with a search for lower electronic states, 5 runs (188 to 200 atoms): 71 to 218 s each on 16 vCPUs (AMD EPYC, Intel Xeon, Intel Xeon 6975P-C).", "RPBE single point in our DFT code, with a search for lower electronic states, 5 runs (188 to 200 atoms): 50 to 232 s each on 16 vCPUs (AMD EPYC, AMD EPYC 9755, Intel Xeon).", "HSE06-D3(BJ) single point in our DFT code, with a search for lower electronic states (192 atoms): 21 s on one H200.", "ωB97M-V single point in our DFT code, with a search for lower electronic states (192 atoms): 58 s on one H200.", "HSE06-D3(BJ) single point in our DFT code, with a search for lower electronic states, 3 runs (188 to 196 atoms): 686 to 1,233 s each on 16 vCPUs (AMD EPYC, AMD EPYC 9755, Intel Xeon).", "a run of our DFT code that needed more memory, 3 runs (188 to 196 atoms): 745 to 1,726 s each on 16 vCPUs (Intel Xeon, Intel Xeon 6975P-C).", "ωB97M-V single point in our DFT code, with a search for lower electronic states, 4 runs (188 to 200 atoms): 56 to 103 s each on one H100.", "HSE06-D3(BJ) single point in our DFT code, with a search for lower electronic states (200 atoms): 26 s on one H100.", "search for a molecule's low forms with the learned potential OrbMol-v2, 7 runs (2 to 23 atoms): 9 to 144 s each on 8 vCPUs (AMD EPYC, Intel Xeon).", "r²SCAN+rVV10 relaxation of a molecule in our DFT code, with the learned potential OrbMol-v2 choosing the steps, 8 runs (2 to 24 atoms): 12 to 123 s each on 16 vCPUs (AMD EPYC, Intel Xeon).", "r²SCAN+rVV10 single point of a molecule in our DFT code, with a search for lower electronic states, 7 runs (2 to 18 atoms): 29 to 178 s each on 8 vCPUs (AMD EPYC, Intel Xeon).", "rev-vdW-DF2 single point of a molecule in our DFT code, with a search for lower electronic states, 6 runs (2 to 18 atoms): 18 to 124 s each on 8 vCPUs (AMD EPYC, Intel Xeon).", "RPBE single point of a molecule in our DFT code, with a search for lower electronic states, 6 runs (2 to 18 atoms): 9 to 63 s each on 8 vCPUs (AMD EPYC, Intel Xeon).", "HSE06-D3(BJ) single point of a molecule in our DFT code, with a search for lower electronic states, 4 runs (2 to 14 atoms): 19 to 38 s each on 8 vCPUs (AMD EPYC).", "ωB97M-V single point of a molecule in our DFT code, with a search for lower electronic states, 3 runs (2 to 6 atoms): 61 to 80 s each on 8 vCPUs (AMD EPYC).", "HSE06-D3(BJ) single point of a molecule in our DFT code, with a search for lower electronic states, 2 runs (12 to 24 atoms): 37 to 334 s each on 16 vCPUs (AMD EPYC, Intel Xeon).", "ωB97M-V single point of a molecule in our DFT code, with a search for lower electronic states, 2 runs (12 to 24 atoms): 131 to 223 s each on 16 vCPUs (AMD EPYC).", "r²SCAN+rVV10 single point of a molecule in our DFT code, with a search for lower electronic states (24 atoms): 145 s on 16 vCPUs (Intel Xeon).", "rev-vdW-DF2 single point of a molecule in our DFT code, with a search for lower electronic states (24 atoms): 59 s on 16 vCPUs (Intel Xeon).", "RPBE single point of a molecule in our DFT code, with a search for lower electronic states (24 atoms): 27 s on 16 vCPUs (AMD EPYC).", "HSE06-D3(BJ) single point of a molecule in our DFT code, with a search for lower electronic states (18 atoms): 10 s on one H200.", "ωB97M-V single point of a molecule in our DFT code, with a search for lower electronic states, 2 runs (14 to 18 atoms): 18 to 20 s each on one H200.", "a run of our DFT code that needed more memory (14 atoms): 55 s on 8 vCPUs (AMD EPYC).", "r²SCAN+rVV10 single point of the bulk crystal in our DFT code, with a search for lower electronic states (8 atoms): 5 s on 16 vCPUs (AMD EPYC).", "rev-vdW-DF2 single point of the bulk crystal in our DFT code, with a search for lower electronic states (8 atoms): 5 s on 16 vCPUs (AMD EPYC).", "RPBE single point of the bulk crystal in our DFT code, with a search for lower electronic states (8 atoms): 4 s on 16 vCPUs (AMD EPYC).", "HSE06-D3(BJ) single point of the bulk crystal in our DFT code, with a search for lower electronic states (8 atoms): 56 s on 16 vCPUs (AMD EPYC).", "ωB97M-V single point of the bulk crystal in our DFT code, with a search for lower electronic states (8 atoms): 18 s on one H200."]}